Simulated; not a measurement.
{"material": "amorphous SiO₂/largely crystalline HfO₂ with an oxide layer of 75% Ti and 25% Pm", "family": "dipole layers between amorphous silica and largely crystalline hafnia", "design": {"dopant": "Ti", "codopant": "Pm", "share": 25}, "added_cations_1e14_per_cm2": {"Pm": 1.81, "Ti": 5.44}, "method": "Learned potentials made this structure. NEP89 quenched the two films, and PET-MAD relaxed them, and then, with every mass set to 25 u, melted the middle of the stack at 5000 K, held it at 3200 K for 4.5 ps, cooled it to 1400 K in 9 ps and then to 100 K, and relaxed it. r²SCAN in our DFT code at 500 eV (PAW, Γ point, dipole correction) then relaxed it for up to 12 steps, towards 0.12 eV/Å. Atoms tagged 0 stayed where the potentials put them, and those tagged 2 moved as one body. The undoped stacks' and crystalline oxides' values were calculated beforehand in our DFT code, with the same PAW files. A threshold shift is the vacuum step of a blank, which is the same stack with a layer of HfO₂, less this stack's. The learned potential is poor for open 4f shells, so it melted La in place of Pm, and only the DFT relaxation tells the two apart. There Pm is trivalent, with its 4f electrons held in the core, so their levels are left out of the gap.", "check_against_measurements": "This method missed its check: for six elements, differences between mean shifts were 0.32 V off, where 0.25 was allowed and predicting no change gives 0.44. That supports a large change's direction, and not its size. The other quantities are unchecked. No measured shift was compared for Pm. Measured with Ti alone, in other stacks: about +0.25 V for 1 nm of its oxide (Maeng et al., Applied Physics Letters 96, 082905, 2010).", "limits": "There is no silicon channel, gate metal or fixed charge, and the layer was put at the interface by hand. The potentials have no explicit long-range electrostatics. PET-MAD's energies favour large dipoles more than r²SCAN's do, so it probably exaggerates differences between layers. The slab's free faces can set its gap. The melt's height is fixed by an assumed volume for each oxide, which the added thickness mostly repeats.", "note": "This is one small glass. Its step scatters from glass to glass by 0.6 to 1.2 V, depending on the layer, so only the mean of many is a prediction. A state's shares are as our DFT code divides it among the atoms, and another division would give other shares.", "caution": "Some of these results are doubtful; see the notes after them.", "zero_of_the_shifts": "The blank only adds HfO₂ to HfO₂, which should shift nothing, yet its vacuum step lies 0.26 ± 0.05 V from that of the stack with no layer, for an unknown cause. So the zero of these shifts is unsure by about that much, and those from the blank were mostly more negative than the measured ones. This layer's mean shift is negative from the blank and positive from the stack with no layer, so the calculation doesn't show which way it moves a threshold.", "threshold_shift_of_all_cells_V": {"mean": -0.133, "standard_error": 0.073, "cells": 127, "mean_from_the_stack_with_no_layer": 0.135}, "r2SCAN": {"vacuum_step_hafnia_less_silica_eV": -0.548, "slab_gap_eV": 2.26, "highest_filled_state_shares": {"O": 0.94, "Si": 0.0, "Hf": 0.04, "Ti": 0.01, "Pm": 0.0}, "lowest_empty_state_shares": {"O": 0.21, "Si": 0.02, "Hf": 0.02, "Ti": 0.75, "Pm": 0.01}, "threshold_shift_V": -1.127, "largest_force_left_eV_per_angstrom": 0.114, "dopants": {"Pm": {"effective_coordination_number": 5.41, "oxygen_bond_angstrom": 2.358, "share_of_its_oxygens_on_Si": 0.33, "share_of_its_oxygens_on_Hf": 0.83}, "Ti": {"effective_coordination_number": 4.27, "oxygen_bond_angstrom": 1.871, "share_of_its_oxygens_on_Si": 0.48, "share_of_its_oxygens_on_Hf": 0.48}}, "Si_O_Si_bridges": 40, "oxygens_on_one_Si": 16, "O_O_bonds": 0}, "structure_from_the_learned_potentials": {"cell_angstrom": [10.5, 10.5, 29.0], "elements": "O O O Si O O O Si Si Si O O O O Si O O O O O O O O O O Si Si O O O Si Si O Si O O Si O O O Si Si Si O Si O O Si O O O O O O O O Si O Si O O Si Si O Si O Si Si O Si O O O Hf O O Hf O O Hf O O O Hf O O Hf Hf Hf O O Hf Hf O O O Hf Hf O O O O O O O Hf O Hf Hf Hf O O O O O O O Hf O O Hf O O Hf O Hf O O O Hf Hf O Hf O O O O O O O O Hf Hf O O O O Ti O O Ti O O O O Ti Ti Pm O O O O Pm O Ti O Ti", "tags": "10011101101011011000001010011010111000100000101001110010001011000011011122122111111212222111221121222212211112121222111122112111111121211222212111111111111111111111111", "positions_angstrom": [[7.308, 10.384, 11.937], [8.244, 7.063, 5.037], [1.873, 1.411, 6.856], [0.267, 3.958, 12.811], [9.452, 3.067, 12.725], [2.409, 6.358, 10.05], [1.326, 9.439, 7.125], [6.25, 5.33, 10.364], [9.793, 2.526, 9.548], [7.905, 9.722, 8.332], [6.97, 2.47, 13.021], [9.821, 8.393, 6.315], [5.378, 6.668, 10.599], [1.555, 2.853, 12.852], [4.308, 3.884, 6.246], [2.544, 0.751, 11.63], [0.71, 2.319, 10.381], [9.495, 9.501, 8.662], [7.973, 9.884, 5.122], [5.726, 4.216, 5.522], [7.394, 2.097, 5.389], [3.8, 10.243, 7.35], [5.049, 7.292, 13.264], [7.485, 3.846, 7.439], [9.817, 6.656, 15.789], [7.238, 3.66, 5.826], [0.405, 1.994, 6.606], [0.081, 4.99, 14.037], [7.321, 5.768, 9.245], [1.698, 5.361, 7.592], [2.234, 5.05, 11.008], [2.68, 9.256, 7.973], [5.317, 3.996, 10.024], [3.199, 9.947, 10.959], [8.766, 1.666, 10.46], [7.784, 0.582, 7.452], [1.443, 4.853, 6.062], [3.001, 4.612, 5.551], [0.728, 4.875, 11.531], [8.394, 4.509, 5.047], [8.338, 4.94, 8.297], [3.43, 1.327, 7.246], [1.965, 6.646, 8.531], [0.536, 7.417, 8.588], [6.286, 0.216, 10.733], [4.382, 4.26, 7.849], [9.297, 4.092, 9.334], [0.031, 8.687, 7.718], [7.431, 8.528, 7.294], [2.499, 9.721, 9.516], [4.811, 10.076, 10.975], [8.852, 7.031, 13.299], [0.649, 3.451, 5.969], [0.347, 5.81, 5.258], [6.851, 9.844, 9.505], [4.195, 2.248, 6.158], [9.213, 5.822, 5.574], [9.158, 5.789, 7.2], [6.02, 3.029, 11.751], [9.852, 1.128, 5.725], [3.221, 5.537, 12.227], [2.748, 8.684, 16.29], [8.248, 0.815, 5.898], [3.086, 7.684, 7.913], [8.273, 8.459, 5.879], [10.147, 2.132, 8.001], [9.307, 5.99, 14.414], [4.041, 3.436, 9.18], [3.798, 1.894, 8.718], [1.179, 1.586, 11.752], [2.964, 8.568, 11.779], [2.776, 3.85, 10.087], [9.287, 1.026, 21.687], [5.364, 9.862, 22.388], [3.578, 5.236, 17.742], [4.09, 2.72, 23.585], [5.563, 6.183, 22.075], [0.86, 2.174, 20.214], [9.623, 7.854, 21.232], [7.921, 0.467, 16.04], [7.301, 2.38, 15.833], [2.086, 8.262, 17.764], [4.646, 7.97, 18.374], [2.983, 7.746, 23.332], [8.729, 2.313, 18.982], [1.195, 4.396, 21.892], [5.457, 2.65, 22.045], [7.917, 0.983, 23.223], [0.526, 6.392, 21.875], [8.479, 0.328, 14.088], [1.202, 0.855, 18.137], [7.74, 3.942, 19.7], [2.743, 4.399, 23.195], [3.544, 9.7, 23.78], [9.016, 3.816, 21.364], [7.284, 6.851, 21.09], [0.125, 2.594, 22.152], [0.193, 2.712, 18.337], [6.163, 8.131, 22.877], [7.012, 5.97, 23.572], [3.95, 4.303, 21.55], [6.478, 4.368, 21.668], [10.491, 0.675, 12.34], [8.877, 9.504, 23.186], [1.289, 8.341, 22.422], [8.648, 5.944, 17.389], [6.363, 2.483, 19.938], [3.063, 8.201, 19.699], [8.219, 7.954, 19.634], [8.138, 7.605, 22.747], [1.27, 4.345, 18.754], [9.286, 2.653, 23.705], [4.879, 5.891, 19.969], [1.612, 2.729, 23.757], [1.714, 6.154, 23.636], [1.267, 0.737, 22.217], [6.935, 4.748, 17.929], [5.383, 6.046, 18.054], [7.074, 7.5, 17.96], [9.705, 4.296, 17.258], [10.375, 9.833, 21.624], [4.017, 7.773, 21.674], [1.291, 9.435, 19.965], [7.438, 0.691, 19.673], [6.301, 0.04, 23.963], [4.284, 6.13, 14.762], [6.947, 9.203, 15.671], [3.537, 2.797, 19.63], [6.878, 9.359, 20.409], [3.028, 4.686, 19.691], [0.247, 9.468, 18.114], [9.53, 0.131, 16.974], [8.049, 4.296, 23.07], [3.396, 1.762, 14.858], [6.58, 0.922, 21.658], [1.979, 6.492, 20.364], [8.771, 5.791, 19.382], [6.811, 2.735, 23.553], [9.442, 6.029, 23.083], [3.967, 0.924, 21.709], [4.168, 6.011, 23.594], [2.744, 1.044, 19.572], [2.843, 1.119, 23.356], [6.691, 0.019, 17.858], [9.262, 9.906, 19.634], [6.119, 1.812, 10.646], [9.69, 7.754, 18.115], [8.749, 1.283, 12.427], [2.827, 4.65, 14.751], [2.733, 7.303, 15.404], [4.057, 7.124, 11.768], [6.792, 4.546, 11.692], [5.507, 6.732, 16.083], [3.905, 9.938, 19.844], [4.51, 2.998, 12.337], [6.99, 3.563, 14.587], [3.553, 3.187, 13.911], [7.322, 8.636, 13.513], [1.742, 9.913, 15.936], [3.578, 1.125, 17.648], [8.022, 5.068, 14.9], [5.266, 4.197, 14.571], [1.378, 5.21, 16.546], [1.299, 2.749, 16.511], [2.356, 1.214, 16.432], [4.27, 9.284, 16.212], [5.787, 8.933, 17.201]]}, "structure_after_r2SCAN": {"cell_angstrom": [10.5, 10.5, 29.0], "elements": "O O O Si O O O Si Si Si O O O O Si O O O O O O O O O O Si Si O O O Si Si O Si O O Si O O O Si Si Si O Si O O Si O O O O O O O O Si O Si O O Si Si O Si O Si Si O Si O O O Hf O O Hf O O Hf O O O Hf O O Hf Hf Hf O O Hf Hf O O O Hf Hf O O O O O O O Hf O Hf Hf Hf O O O O O O O Hf O O Hf O O Hf O Hf O O O Hf Hf O Hf O O O O O O O O Hf Hf O O O O Ti O O Ti O O O O Ti Ti Pm O O O O Pm O Ti O Ti", "tags": "10011101101011011000001010011010111000100000101001110010001011000011011122122111111212222111221121222212211112121222111122112111111121211222212111111111111111111111111", "positions_angstrom": [[7.403, 10.277, 12.025], [8.244, 7.063, 5.037], [1.873, 1.411, 6.856], [0.398, 3.915, 12.89], [9.563, 3.031, 12.876], [2.387, 6.324, 10.036], [1.326, 9.439, 7.125], [6.294, 5.238, 10.388], [9.838, 2.53, 9.571], [7.905, 9.722, 8.332], [7.115, 2.414, 13.153], [9.821, 8.393, 6.315], [5.419, 6.564, 10.706], [1.668, 2.805, 12.884], [4.308, 3.884, 6.246], [2.635, 0.72, 11.616], [0.778, 2.298, 10.377], [9.495, 9.501, 8.662], [7.973, 9.884, 5.122], [5.726, 4.216, 5.522], [7.394, 2.097, 5.389], [3.8, 10.243, 7.35], [5.244, 7.287, 13.431], [7.485, 3.846, 7.439], [10.209, 6.553, 15.978], [7.238, 3.66, 5.826], [0.405, 1.994, 6.606], [0.31, 4.961, 14.112], [7.342, 5.754, 9.271], [1.698, 5.361, 7.592], [2.298, 5.066, 11.051], [2.68, 9.256, 7.973], [5.41, 3.932, 9.961], [3.271, 9.886, 10.979], [8.833, 1.695, 10.539], [7.784, 0.582, 7.452], [1.443, 4.853, 6.062], [3.001, 4.612, 5.551], [0.802, 4.824, 11.583], [8.394, 4.509, 5.047], [8.338, 4.94, 8.297], [3.43, 1.327, 7.246], [1.965, 6.646, 8.531], [0.536, 7.417, 8.588], [6.368, 0.142, 10.839], [4.382, 4.26, 7.849], [9.317, 4.087, 9.322], [0.031, 8.687, 7.718], [7.431, 8.528, 7.294], [2.557, 9.68, 9.536], [4.888, 9.991, 11.017], [9.042, 7.072, 13.588], [0.649, 3.451, 5.969], [0.347, 5.81, 5.258], [6.911, 9.852, 9.546], [4.195, 2.248, 6.158], [9.213, 5.822, 5.574], [9.158, 5.789, 7.2], [6.155, 2.946, 11.909], [9.852, 1.128, 5.725], [3.271, 5.58, 12.272], [3.059, 8.661, 16.537], [8.248, 0.815, 5.898], [3.086, 7.684, 7.913], [8.273, 8.459, 5.879], [10.147, 2.132, 8.001], [9.59, 5.97, 14.606], [4.085, 3.428, 9.193], [3.798, 1.894, 8.718], [1.287, 1.582, 11.755], [3.054, 8.518, 11.827], [2.881, 3.845, 10.176], [9.706, 1.023, 21.899], [5.782, 9.86, 22.6], [3.925, 5.223, 17.915], [4.508, 2.717, 23.797], [5.981, 6.18, 22.287], [1.244, 2.184, 20.419], [10.027, 7.867, 21.426], [8.199, 0.413, 16.179], [7.564, 2.332, 15.946], [2.419, 8.264, 18.016], [4.99, 7.924, 18.605], [3.402, 7.743, 23.543], [9.087, 2.331, 19.194], [1.614, 4.393, 22.104], [5.875, 2.647, 22.257], [8.336, 0.98, 23.435], [0.944, 6.389, 22.087], [8.633, 0.275, 14.164], [1.477, 0.879, 18.313], [8.084, 3.958, 19.931], [3.162, 4.396, 23.406], [3.963, 9.698, 23.992], [9.419, 3.808, 21.567], [7.692, 6.86, 21.303], [0.543, 2.591, 22.364], [0.548, 2.765, 18.565], [6.581, 8.129, 23.088], [7.43, 5.968, 23.784], [4.368, 4.3, 21.761], [6.896, 4.366, 21.88], [10.598, 0.66, 12.348], [9.296, 9.501, 23.397], [1.707, 8.338, 22.634], [9.014, 5.946, 17.61], [6.722, 2.476, 20.143], [3.417, 8.238, 19.929], [8.587, 7.961, 19.84], [8.557, 7.602, 22.958], [1.639, 4.399, 18.964], [9.704, 2.65, 23.916], [5.333, 5.804, 20.156], [2.031, 2.726, 23.969], [2.132, 6.152, 23.848], [1.686, 0.734, 22.428], [7.322, 4.741, 18.131], [5.736, 6.014, 18.244], [7.416, 7.495, 18.162], [10.086, 4.309, 17.473], [10.793, 9.83, 21.835], [4.435, 7.77, 21.885], [1.646, 9.475, 20.165], [7.793, 0.698, 19.86], [6.719, 0.037, 24.174], [4.575, 6.125, 14.98], [7.207, 9.173, 15.829], [3.878, 2.786, 19.826], [7.232, 9.365, 20.592], [3.42, 4.678, 19.894], [0.568, 9.48, 18.287], [9.831, 0.037, 17.042], [8.468, 4.294, 23.282], [3.61, 1.743, 14.997], [6.999, 0.919, 21.87], [2.41, 6.491, 20.604], [9.14, 5.792, 19.595], [7.229, 2.733, 23.765], [9.86, 6.026, 23.294], [4.385, 0.921, 21.921], [4.587, 6.008, 23.806], [3.062, 1.051, 19.749], [3.261, 1.116, 23.568], [7.05, 0.007, 18.021], [9.606, 9.919, 19.788], [6.187, 1.741, 10.801], [10.037, 7.751, 18.296], [8.87, 1.251, 12.506], [3.076, 4.66, 14.918], [3.03, 7.264, 15.672], [4.208, 7.119, 11.944], [6.886, 4.451, 11.695], [5.833, 6.708, 16.26], [4.256, 9.973, 20.007], [4.642, 3.026, 12.458], [7.259, 3.529, 14.722], [3.79, 3.198, 14.092], [7.533, 8.656, 13.692], [2.044, 9.877, 16.16], [3.864, 1.131, 17.802], [8.318, 5.008, 15.058], [5.521, 4.173, 14.713], [1.716, 5.167, 16.764], [1.639, 2.803, 16.727], [2.625, 1.216, 16.615], [4.578, 9.257, 16.472], [6.119, 8.908, 17.429]]}, "notes_on_the_results": {"known_limit": "Where our DFT code holds a lanthanide's 4f shell in the core, it uses pslibrary's PAW files with an added f projector. That projector was set by agreement with VASP, so a repeat in VASP isn't wholly independent. "}, "run_times": ["melt and quench of 2 cells with the learned potential PET-MAD, 64 runs (167 atoms): 2,032 to 8,424 s each on 4 vCPUs (AMD EPYC, Intel Xeon).", "r²SCAN relaxation in our DFT code, 128 runs (167 atoms): 123 to 1,285 s each on 16 vCPUs (AMD EPYC, Intel Xeon).", "HSE06 single point in our DFT code, 4 runs (167 atoms): 502 to 1,219 s each on 16 vCPUs (AMD EPYC, Intel Xeon)."]}